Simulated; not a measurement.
{"formula": "Y6Rh2Sn", "space_group": "Immm", "property": "optical response and colour of a metal", "method": {"name": "r²SCAN", "program": "dft", "known_error": "In our tests on 21 metals, its reflectance near 633 nm missed the measured one by 4 percentage points in the median, but by 19 to 28 in copper, TiN and AuAl₂, and in an earlier test by 38 in VN."}, "notes": ["The spectrum is that of independent particles, without local fields or spin–orbit coupling. The free electrons' damping isn't calculated, but taken as 0.1 eV. The transitions between bands are smeared by 0.1 eV, and their lifetimes, which would smooth peaks and dips, are left out.", "A reflectance is a flat surface's at normal incidence, and the colour is that of its mirror reflection in daylight. They and ε are means over polarisations. The film is free-standing and has that mean ε, and the sunlight is AM1.5G. The sphere is far smaller than the wavelength, and a value for a range is a mean over photon energy.", "The lowest plasmon is taken as the first energy at which ε₁ rises through zero with an ε₂ under 2, or under 5 if that zero is sharp. The strongest peak of energy loss can lie far higher. Over 8 eV ε₁ often grazes zero, so the plasmon can be many eV wide, and another zero could have counted. Its energy hasn't been tested against measurement."], "values": {"unscreened_plasma_energy_of_free_electrons_eV": 1.72, "least_unscreened_plasma_energy_over_polarisations_eV": 1.51, "polarisation_of_plasmon_and_onset": "along a", "lowest_plasmon_eV": 12.78, "interband_onset_eV": null, "reflectance_percent": {"450 nm": 48, "550 nm": 52, "633 nm": 51, "650 nm": 51}, "permittivity_at_633_nm": {"ε1": 1.5, "ε2": 19}, "interband_ε2": {"0.5 eV": 55, "0.75 eV": 42, "1 eV": 33, "1.25 eV": 28, "1.5 eV": 23, "2 eV": 19, "3 eV": 12, "5 eV": 6.5}, "colour_CIELAB": {"L*": 77, "a*": -2, "b*": 3, "C*": 4}, "sunlight_absorbed_by_an_opaque_piece_percent": 46, "daylight_through_a_10_nm_film_percent": 25, "width_of_hyperbolic_range_eV": 0.0, "absorption_of_a_small_sphere_in_water_um2_per_um3": {"400 to 700 nm": 17, "700 to 1350 nm": 5.6}, "mean_interband_ε2_from_800_to_2500_nm": 35}, "structure": {"cell": {"a": 9.493, "b": 9.741, "c": 10.262}, "sites": [["Y", "8l", 0, 0.296, 0.2357], ["Y", "8m", 0.1898, 0, 0.1711], ["Y", "8n", 0.2862, 0.3194, 0], ["Rh", "4g", 0, 0.1643, 0], ["Rh", "4i", 0, 0, 0.3705], ["Sn", "2b", 0, 0.5, 0.5], ["Sn", "2d", 0.5, 0, 0.5]], "relaxed_in": "r²SCAN", "starting_structure": "a calculated one from the Alexandria database"}, "ground_state": {"method": "r²SCAN", "program": "dft", "energy_above_hull_meV_per_atom": 31, "magnetic_order": "none"}, "notes_on_the_results": {"notes": ["The free electrons' plasma energy is 1.72 eV (2.0 along a, 1.5 along b and 1.6 along c). The plasmon is given for light polarised along a, where the crystal conducts best. That polarisation's ε₁ first rises through zero at 0.94 eV, but with an ε₂ of 26 that is too damped to count as a plasmon. The lowest zero that is sharp, or has little loss, is the plasmon at 12.78 eV.", "For light polarised along a, the ε₂ of the transitions between bands is already over 1 at 0.3 eV, the lowest energy that is looked at, so no onset is given. A clear window, in which it stays under 1 just above the plasmon, is looked for only where the plasmon lies under 5 eV.", "At 633 nm, by axis, ε is 5.9 + 17i along a, 0.42 + 15i along b and −1.9 + 25i along c. Depending on the polarisation, it reflects 47% along a, 49% along b and 58% along c, a contrast of 11 points.", "The absorption of a small sphere of it in water has no strong, clear peak between 0.5 and 5 eV, but rises to 79 μm² per μm³ by 5 eV. The sphere's plasmon needs ε₁ near −3.5 and a small ε₂.", "From 1.07 eV to 3.35 eV, ε₁ is negative for one polarisation and positive for another, and that is the widest of several such stretches. But to count as hyperbolic it has to be larger in size than ε₂ in both, and no such range is 0.05 eV wide. Within that stretch it comes nearest at 1.61 eV, where ε is 3.9 + 17i along a, −4.2 + 18i along b and 4.5 + 28i along c."]}, "run_times": {"this_property": ["r²SCAN single point with independent-particle optics (18 atoms, 5×5×5 k-mesh, 325 bands, k·p interpolation between the k-points): 91 s on 16 vCPUs (AMD EPYC)."]}}